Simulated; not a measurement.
{"formula": "BaCuScTe2Se", "space_group": "Cmcm", "property": "point defect", "of": {"defect": "La on Ba's site"}, "method": {"name": "r²SCAN+rVV10 supercell at one k-point, searched from several starting structures in PBEsol, corrected for its size, and set against HSE06's band edges", "program": "VASP 6.6.1, with our DFT code for the band edges and the permittivity, and pydefect 0.10.1 for the correction"}, "notes": ["Charges from +1 to −1 were calculated, in a supercell of 48 atoms whose images lie 9.6 Å apart. There, at one mean-value k-point, away from Γ, VASP relaxed ten defect structures with PBEsol, and then, with r²SCAN+rVV10, the best at each charge that the defect held. A relaxation stops, often at its first step in the second functional, once it is predicted to gain under 4 meV more in the first or 8 meV in the second, and that gain is counted. One that runs out of steps may have up to 50 meV left. The size correction (after Kumagai and Oba) uses a static permittivity of 15 to 25 by axis.", "Only the nearest neighbours are listed, so longer bonds may be left out.", "The remaining notes are on the crystal's structure and ground state.", "r²SCAN+rVV10 puts Cu's and Ag's filled d levels too high, so such a compound's gap is typically 0.6 to 1.1 eV too narrow, and can close.", "With spin–orbit coupling a gap in r²SCAN+rVV10 is usually too narrow, so it needn't be nearer the real one than the gap without."], "caution": "Some of these results are doubtful; see the notes after them.", "structure": {"cell": {"a": 4.225, "b": 14.522, "c": 10.556}, "sites": [["Ba", "4c", 0, 0.2656, 0.25], ["Cu", "4c", 0, 0.5277, 0.25], ["Sc", "4a", 0, 0, 0], ["Te", "8f", 0, 0.3652, 0.5535], ["Se", "4c", 0, 0.9393, 0.25]], "relaxed_in": "r²SCAN+rVV10", "starting_structure": "a calculated one from the Open Quantum Materials Database"}, "values": {"host_band_gap_eV": 1.01, "stable_charges": [1, 0], "further_charges_may_be_stable": true, "transition_levels": [{"charges": "+1/0", "above_valence_band_eV": 1.0, "below_conduction_band_eV": 0.02, "kind": "shallow donor"}], "formation_energy_with_fermi_level_at_valence_band_top_eV": {"+1": 0.0, "0": 1.0}, "formation_energy_with_fermi_level_in_mid_gap_eV": 0.51, "growth_for_these_energies": {"favours_the_defect": "most", "chemical_potentials_from_elements_at_0_K_eV": {"La": -4.47, "Ba": -4.01}, "in_equilibrium_with": ["elemental Cu", "solid BaCuScSe₃ from OQMD", "solid BaCuScTe₃ from OQMD", "solid LaTe₂ from the Materials Project", "solid BaSc₂Se₄ (structure by analogy)"]}}, "ground_state": {"method": "r²SCAN+rVV10", "program": "our DFT code", "energy_above_hull_meV_per_atom": 4, "magnetic_order": "none"}, "notes_on_the_results": {"notes": ["Aligned by the mean electrostatic potential, HSE06's valence-band top lies 0.36 eV below r²SCAN+rVV10's, and its conduction-band bottom 0.14 eV above r²SCAN+rVV10's, whose gap is 0.51 eV with the supercell's settings. These values leave out spin–orbit coupling, which narrows the ground state's gap by 0.14 eV. Unless it is said below, a deep level stays put while those edges move, so its depth changes by that edge's shift.", "The level (+1/0) is shallow: no deeper state of its electron was found by a search that began in PBEsol, and a hydrogen-like model with a calculated band mass of 0.5 free-electron masses binds it by roughly 0.018 eV.", "At a charge of +1, it has 2 Se at 3.14 Å, 6 Te at 3.41 to 3.47 Å and 1 Cu at 3.67 Å, where Ba had 2 Se at 3.29 Å, 6 Te at 3.52 Å and 1 Cu at 3.81 Å.", "These energies put the crystal 4 meV per atom above its competing phases of other formulas, which is within the functional's error, so it is taken as level with them, which narrows the chemical potentials' range or fixes them.", "Where La has a partly filled d or f shell, its levels are less sure, since r²SCAN misplaces such a shell. At a charge of −1 the extra electrons spread widely from each of the search's usual starting structures that settled in PBEsol, whose conduction band lies too low. So four distorted starting structures were relaxed again at a k-point where that band lies 0.43 eV higher. None gave a settled structure with those electrons localised in the gap. A DX centre isn't ruled out."], "on_the_method": {"known_error": "Twenty donors' levels were 0.15 eV from measured ones on average, but the seven deeper than 0.1 eV were 0.4 off and the worst 1.4; formation energies were 0.5 eV off for Schottky and Frenkel pairs, nearly all in halides, and a like calculation of neutral oxygen vacancies was 0.8 eV off."}}, "run_times": {"this_property": ["Our DFT code, r²SCAN single point, 2 runs (12 atoms): 16 s (48 k-points) and 30 s (144 k-points) on 4 vCPUs (AMD EPYC).", "Our DFT code, r²SCAN single point with band energies (12 atoms, 96 k-points, bands at 99 k-points): 16 s on 16 vCPUs (AMD EPYC).", "Our DFT code, r²SCAN single point with band energies (12 atoms, 96 k-points, bands at 8 k-points): 22 s on 4 vCPUs (AMD EPYC).", "Our DFT code, HSE06 single point with band energies (12 atoms, 81 k-points, bands at 1 k-point): 3.4 min on 16 vCPUs (AMD EPYC).", "Our DFT code, HSE06 single point (12 atoms, 81 k-points): 3.7 min on 16 vCPUs (AMD EPYC).", "Our DFT code, r²SCAN single point with band energies (12 atoms, 81 k-points, bands at 4 k-points): 14 s on 4 vCPUs (Intel Xeon).", "Our DFT code, r²SCAN DFPT Γ-point phonons, permittivity and Born charges with their ground state (12 atoms, 96 k-points, 324-point k-mesh for the density and further k-points of its own for the field's response): 3.1 min on 16 vCPUs (AMD EPYC).", "pydefect, finite-size charge corrections, 9 runs: 2 to 3 s each on 4 vCPUs (AMD EPYC), summing to 19 s.", "Its runs, timed or not, include those on the perfect crystal, and any on an element, but not those behind its hull of competing phases."]}}